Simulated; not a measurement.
{"formula": "Mg4Pd5Pt4", "space_group": "I4/m", "property": "relaxed structure and formation energy", "method": {"name": "r²SCAN", "program": "our DFT code", "known_error": "On alloys and other crystals with few anions or none in our tests, it missed measured formation enthalpies by 0.05 eV per atom and volumes by 1.5% on average. Its competing phases and elements may have used any of our builds. Put on one zero, their energies agreed within 0.13 meV per atom in nine of ten, but about one magnetic run in fifty ended in another state."}, "notes": ["A learned potential took the relaxation's first steps, and DFT finished it. No distortion of lower symmetry was looked for, except any that an order of spins or orbitals brings, so the crystal may be unstable against one.", "The values with spin–orbit coupling rest on a further run, with no atom moved. All the others leave it out. In our tests on six compounds, our DFT code and VASP differed by 0.01 eV per atom on average in the coupling's effect on the formation energy.", "The hull is built from a list of measured and predicted phases of these elements, in the same method. Most of those were relaxed by a learned potential and then loosely by DFT, which in a few left the potential's cell as it was.", "In our tests the cohesive energies of 22 transition metals missed by 0.4 eV per atom on average, and a compound carries its elements' errors in proportion.", "The states at the Fermi level are averaged over about 0.1 eV.", "A label such as Pd1 counts that element's sites, in the structure's order.", "The formation energy is relative to hcp Mg, fcc Pd (ferromagnetic in r²SCAN, unlike the real metal; the moments lower that metal by about 10 meV per Pd atom) and fcc Pt.", "Our list of phases has no other structure of this formula, so none was compared."], "structure": {"cell": {"a": 9.976, "c": 4.002}, "sites": [["Mg", "8h", 0.1409, 0.2272, 0], ["Pd", "2a", 0, 0, 0], ["Pd", "8h", 0.3078, 0.4529, 0], ["Pt", "8h", 0.0856, 0.6124, 0]], "relaxed_in": "r²SCAN", "before_relaxation": {"source": "a calculated one from the Alexandria database", "space_group": "I4/m", "cell": {"a": 10.07, "c": 4.034}, "sites": [["Mg", "8h", 0.1408, 0.2274, 0], ["Pd", "2a", 0, 0, 0], ["Pd", "8h", 0.3079, 0.4528, 0], ["Pt", "8h", 0.0852, 0.6124, 0]]}}, "values": {"formation_energy_eV_per_atom": -0.571, "energy_above_hull_meV_per_atom": 43, "cohesive_energy_eV_per_atom": 4.42, "band_gap_eV": 0.0, "states_at_fermi_level_per_eV_per_atom": 0.52, "unenhanced_sommerfeld_coefficient_mJ_per_K2_per_mol_of_atoms": 1.23, "density_g_per_cm3": 11.75, "volume_Å3_per_atom": 15.32, "magnetic_order": "none", "formation_energy_with_spin_orbit_eV_per_atom": -0.555, "band_gap_with_spin_orbit_eV": 0.0, "states_at_fermi_level_with_spin_orbit_per_eV_per_atom": 0.53, "dimensions_of_bonding": 3, "is_polar": false, "nearest_neighbours_Å": {"Mg–Pd": 2.67, "Pd–Pt": 2.73}, "neighbours": {"Mg": "6 Pd at 2.67 to 2.80 Å, 4 Pt (2 at 2.75, 1 at 2.77 and 1 at 2.84 Å) and 2 Mg at 2.99 Å [cuboctahedron]", "Pd1": "4 Mg at 2.67 Å and 8 Pd at 2.81 Å [cuboctahedron]", "Pd2": "3 Pt (1 at 2.73 and 2 at 2.82 Å), 5 Mg (2 at 2.74, 2 at 2.76 and 1 at 2.80 Å) and 4 Pd (2 at 2.79 and 2 at 2.81 Å) [cuboctahedron]", "Pt": "3 Pd (1 at 2.73 and 2 at 2.82 Å), 4 Mg (2 at 2.75, 1 at 2.77 and 1 at 2.84 Å) and 5 Pt at 2.82 Å [cuboctahedron]"}, "lowest_mixture_of_other_formulas": [{"formula": "MgPd2", "space_group": "Pnma", "share_of_atoms": 0.577, "formation_energy_eV_per_atom": -0.587, "structure_is_from": "the Materials Project"}, {"formula": "MgPt3", "space_group": "Pm-3m", "share_of_atoms": 0.385, "formation_energy_eV_per_atom": -0.625, "structure_is_from": "the Materials Project"}, {"formula": "MgPt", "space_group": "P4/mmm", "share_of_atoms": 0.038, "formation_energy_eV_per_atom": -0.912, "structure_is_by_analogy": true}], "energy_above_that_mixture_meV_per_atom": 43}, "notes_on_the_results": {"notes": ["No lower state came from starting with parallel or opposed spins."]}, "run_times": {"relaxation_and_ground_state": ["The learned potential PET-MAD, first guess at the structure, which DFT may not use (13 atoms): 13 s on 4 vCPUs (Intel Xeon).", "Our DFT code, r²SCAN single point, 6 runs (13 atoms): from 9 s (192 k-points, light settings) to 20 s (160 k-points, spin-polarised, light settings) on 4 vCPUs (AMD EPYC), summing to 81 s.", "Our DFT code, r²SCAN single point, 6 runs: from 9 s (13 atoms, 160 k-points, spin-polarised, light settings) to 61 s (26 atoms, 96 k-points, spin-polarised, light settings) on 16 vCPUs (AMD EPYC), summing to 2.2 min.", "Our DFT code, r²SCAN relaxation (13 atoms, 180 k-points, 4 steps): 11 s on 16 vCPUs (AMD EPYC).", "Our DFT code, r²SCAN single point with band energies (13 atoms, 320 k-points, bands at 166 k-points): 23 s on 16 vCPUs (Intel Xeon).", "Our DFT code, r²SCAN single point with density of states (13 atoms, 162 k-points, 1,296-point k-mesh for the density of states): 12 s on 16 vCPUs (AMD EPYC).", "Our DFT code, r²SCAN+SOC single point with density of states (13 atoms, 162 k-points, 1,296-point k-mesh for the density of states): 51 s on 16 vCPUs (AMD EPYC).", "Together these used 67 vCPU-minutes."]}}